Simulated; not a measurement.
{"formula": "Cs2Li2CeS4", "space_group": "C2/m", "property": "relaxed structure and formation energy", "method": {"name": "r²SCAN+rVV10", "program": "dft", "known_error": "On compounds with a large volume per atom in our tests, it missed measured formation enthalpies by 0.06 eV per atom and volumes by 1.7% on average. Its competing phases and elements may have used any of our builds. Put on one zero, their energies agreed within 0.13 meV per atom in nine of ten, but about one magnetic run in fifty ended in another state."}, "notes": ["A learned potential took the relaxation's first steps, and DFT finished it. No distortion of lower symmetry was looked for, except any that an order of spins or orbitals brings, so the crystal may be unstable against one.", "The hull is built from a list of measured and predicted phases of these elements, in the same method. Most of those were relaxed by a learned potential and then loosely by DFT, which in a few left the potential's cell as it was.", "A label such as S1 counts that element's sites, in the structure's order.", "The formation energy is relative to bcc Cs, bcc Li, fcc Ce and orthorhombic S₈.", "Our list of phases has no other structure of this formula, so none was compared.", "r²SCAN leaves the 4f electron of trivalent Ce at the Fermi level, which can make an insulator a metal. A partly filled 4f shell has several states in r²SCAN, and a calculation can end in one that is up to 0.1 eV per atom above the lowest.", "The gap in r²SCAN+rVV10 is typically 20 to 30% too narrow, by our tests."], "caution": "Some of these results are doubtful; see the notes after them.", "structure": {"cell": {"a": 15.05, "b": 4.179, "c": 7.878, "beta": 108.66}, "sites": [["Cs", "4i", 0.1404, 0, 0.5626], ["Li", "4i", 0.3194, 0, 0.014], ["Ce", "2a", 0, 0, 0], ["S", "4i", 0.1897, 0, 0.145], ["S", "4i", 0.4818, 0, 0.2171]], "relaxed_in": "r²SCAN+rVV10", "before_relaxation": {"source": "a calculated one from the Alexandria database", "space_group": "C2/m", "cell": {"a": 15.218, "b": 4.235, "c": 7.983, "beta": 108.85}, "sites": [["Cs", "4i", 0.1403, 0, 0.5664], ["Li", "4i", 0.32, 0, 0.0129], ["Ce", "2a", 0, 0, 0], ["S", "4i", 0.1893, 0, 0.1434], ["S", "4i", 0.4824, 0, 0.2135]]}}, "values": {"formation_energy_eV_per_atom": -1.754, "energy_above_hull_meV_per_atom": 0, "cohesive_energy_eV_per_atom": 4.14, "band_gap_eV": 1.18, "gap_is_direct": false, "least_direct_gap_eV": 1.19, "density_g_per_cm3": 3.88, "volume_Å3_per_atom": 26.08, "magnetic_order": "none", "dimensions_of_bonding": 3, "is_polar": false, "nearest_neighbours_Å": {"Li–S": 2.42, "Ce–S": 2.71, "Cs–S": 3.53}, "neighbours": {"Cs": "7 S at 3.53 to 3.65 Å", "Li": "4 S (2 at 2.42, 1 at 2.46 and 1 at 2.48 Å) [LiS₄ tetrahedron, angles 103 to 120°]", "Ce": "6 S (2 at 2.71 and 4 at 2.77 Å) [CeS₆ octahedron, angles 82 to 98°]", "S1": "3 Li (2 at 2.42 and 1 at 2.48 Å), 1 Ce at 2.71 Å and 3 Cs (2 at 3.53 and 1 at 3.60 Å)", "S2": "1 Li at 2.46 Å, 2 Ce at 2.77 Å and 4 Cs (2 at 3.58 and 2 at 3.65 Å)"}, "shortest_distances_of_other_pairs_Å": {"Li–Li": 2.91, "Li–Ce": 3.46, "Cs–Li": 3.71}, "lowest_mixture_of_other_formulas": [{"formula": "CsCeS2", "space_group": "P6_3/mmc", "share_of_atoms": 0.444, "formation_energy_eV_per_atom": -2.132, "structure_is_by_analogy": true}, {"formula": "Li2S", "space_group": "Fm-3m", "share_of_atoms": 0.333, "formation_energy_eV_per_atom": -1.511, "structure_is_from": "the Materials Project"}, {"formula": "Cs2S2", "space_group": "Pbam", "share_of_atoms": 0.222, "formation_energy_eV_per_atom": -1.16, "structure_is_by_analogy": true}], "energy_above_that_mixture_meV_per_atom": -45}, "notes_on_the_results": {"notes": ["Through its 4 S, Li shares edges with 2 Li and 2 Ce, and corners with 2 Li (Li–S–Li 120°) and 1 Ce. Through its 6 S, Ce shares edges with 4 Li and 2 Ce, and corners with 2 Li. That count leaves out Cs.", "The Cs₂S₂ in the mixture lies 13 meV per atom below a measured form, which is in space group Immm (COD 1529661).", "The relaxed crystal is itself among the listed phases, one from Alexandria.", "No moments survive from a start with parallel spins.", "The band gap is indirect, from the zone-boundary point k = (1, 0, −0.5) to Γ. The least direct gap lies at the zone-boundary point k = (1, 0, −0.5). Here k is in the reciprocal axes of the conventional cell.", "Its Ce comes out tetravalent, with no moment, which is doubtful in a compound without N, O, F or Cl: in our tests Ce was trivalent in all 30 such compounds that had a gap and a measured structure, though most of their formulas ask for that. So the real crystal, if it exists, may have moments on Ce, and then a narrower gap or none, whatever the method's usual error."]}, "run_times": {"relaxation_and_ground_state": ["The learned potential PET-MAD, first guess at the structure, which DFT may not use (9 atoms): 15 s on 4 vCPUs (AMD EPYC).", "r²SCAN+rVV10 single point (9 atoms, 36 k-points, spin-polarised): 10 s on 4 vCPUs (AMD EPYC).", "r²SCAN+rVV10 single point (9 atoms, 200 k-points): 7 s on 16 vCPUs (AMD EPYC).", "r²SCAN+rVV10 relaxation (9 atoms, 36 k-points, 5 steps): 11 s on 4 vCPUs (AMD EPYC).", "r²SCAN+rVV10 single point with band energies (9 atoms, 48 k-points, bands at 89 k-points): 7 s on 16 vCPUs (AMD EPYC).", "r²SCAN+rVV10 single point with band energies (9 atoms, 48 k-points, bands at 10 k-points): 8 s on 4 vCPUs (AMD EPYC).", "Together these used 6.7 vCPU-minutes."]}}